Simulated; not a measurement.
{"property": "binding energies and charge levels of a defect pair", "host": "germanium", "formula": "Ge", "space_group": "Fd-3m", "defect": "B on a site of Ge next to Si on a site of Ge", "symbol": "B_Ge–Si_Ge", "method": "The defects' values and the gaps are calculated by DFT, and not measured. The main ones are the hybrid HSE06's, with r²SCAN's beside them where those were obtained. The program is the DFT code, a plane-wave PAW code, at 420 eV, with one mean-value k-point in each supercell. In every functional the cell is held at r²SCAN's lattice, and the host's sites and the distances between them are r²SCAN's. At each charge r²SCAN relaxed many starts in the small cell (sites, bonds made or broken, spins and random moves), and the best of those in the main cell. HSE06 then relaxed the best few at the charges that might be stable, with further starts where a carrier might settle on one atom. In the main cell the lowest states' energies add r²SCAN's change from that k-point to a 2×2×2 mesh. Charged cells have Kumagai and Oba's correction (Phys. Rev. B 89, 195205), by our own code, with the static permittivity. Band edges are the perfect crystal's in the same functional, a hybrid's from a coarse mesh plus r²SCAN's change to a fine one, and they aren't shifted to the measured gap. As a check of the size, r²SCAN's lowest structures were relaxed again in the large cell. There is no spin–orbit coupling, dispersion term or vibrational energy. Each run's spin is collinear and fixed. Open shells with no net spin were tried only on dangling bonds in a covalent crystal, or where some moments had turned over by themselves. Holes on separate anions were mostly tried only with parallel spins, so their net spin is undecided.", "known_error": "Against 60 measured levels of pairs, most of them in Si and none a deep one in an oxide, this method's HSE06 missed by 0.09 eV on average and by at most 0.42, so close levels or spins may be in the wrong order, and 14 of the 60 came out metastable or at or beyond a band's edge. Against 18 measured binding energies HSE06 missed by 0.21 eV on average and by at most 0.74, nearly always binding too strongly. Other functionals' values weren't checked against measurements. Levels in wide-gap oxides and nitrides are probably less sure, since they move with the share of exact exchange. The large cell moved about 95% of r²SCAN's levels and bindings by 0.09 eV or less, though it tends to move a layered host's further. Searching 61 defects again, with three times the random moves, found a lower state in HSE06 for 5 of them, by 0.2 to 0.5 eV, and at 7 of 183 stable charges.", "definitions": "The two parts are nearest neighbours of their kinds of site, and an interstitial lies beside its partner or on an atom beside it. A binding energy is the separate parts' energy less the pair's, so it's positive where they attract. At a fixed charge the parts share it in the cheapest way that their counted states allow, which may leave a hole (h⁺) or an electron (e⁻) to the crystal. At a given Fermi level each has its own stable charge, and electrons come and go at that level. A neutral defect is the lowest of its neutral state and its charged ones with their carriers given to the crystal, at the band's edge or self-trapped. Each charge has the lowest sites, shape and spin that were found for it, so a level may join states on unlike sites. Levels are thermodynamic. Stable charges, structures and unlabelled values are HSE06's. A level at or just beyond an edge is of a localised state, and may lie inside the real gap, above all where HSE06's is too narrow. Another functional's values are for the same charges, from its own valence band, and may lie outside its own gap. They're left out where no such state was obtained in it, or its lowest isn't counted. A state isn't counted if a carrier has over 30% of its weight spread on the far half of the atoms, so shallow, hydrogen-like levels are missing, and such a donor or acceptor shows as charged across the gap. Nor is one in which the host breaks down at an extreme charge, by joining its anions with more holes than the parts bring or by further atoms leaving their sites, though most that have a milder charge's shape do count, as do most pairs with v_O at +2. Such states weren't searched in full. A state's energy is its cell's less the perfect cell's, with its electrons exchanged at the valence band's top and no reservoir for its atoms. Its nearest atoms are in Å from its middle. An atom's moment is the spin in its share of the cell, which can be a neighbour's dangling bond's. A small v is a vacancy.", "notes_with_values_in_HSE06_unless_they_name_another_method": [], "band_gap_eV": {"HSE06": 0.75, "r2SCAN": 0.35}, "binding_energies": {"at_fixed_charge": [{"reaction": "B_Ge(-1) + Si_Ge(0) → B_Ge–Si_Ge(-1)", "binding_eV": {"HSE06": 0.02, "r2SCAN": 0.03, "r2SCAN_in_the_large_cell": 0.03}}], "by_fermi_level_in_HSE06": [{"fermi_level": "the valence band's top", "reaction": "B_Ge(-1) + Si_Ge(0) → B_Ge–Si_Ge(-1)", "binding_eV": {"HSE06": 0.02}}, {"fermi_level": "mid-gap", "reaction": "B_Ge(-1) + Si_Ge(0) → B_Ge–Si_Ge(-1)", "binding_eV": {"HSE06": 0.02}}, {"fermi_level": "the conduction band's bottom", "reaction": "B_Ge(-1) + Si_Ge(0) → B_Ge–Si_Ge(-1)", "binding_eV": {"HSE06": 0.02}}], "between_neutral_defects_in_HSE06": {"binding_eV": {"HSE06": 0.02}, "with_their_carriers_in_the_crystal": ["B_Ge–Si_Ge(-1)", "B_Ge(-1)"]}, "further_apart_in_r2SCAN": {"charge": -1, "about": "Some pairings beyond nearest neighbours, on the nearest pair's kinds of site, each relaxed once at its spin, with no search. A negative energy means that it's bound more strongly.", "pairings": [{"sites_apart_Å": 4.01, "energy_above_the_nearest_pair_eV": {"r2SCAN": 0.05}}, {"sites_apart_Å": 4.71, "energy_above_the_nearest_pair_eV": {"r2SCAN": 0.02}}, {"sites_apart_Å": 5.68, "energy_above_the_nearest_pair_eV": {"r2SCAN": 0.03}}]}}, "stable_charges_in_HSE06": [-1], "charge_transition_levels": [], "parts_alone": {"B_Ge": {"stable_charges_in_HSE06": [-1], "charge_transition_levels": []}, "Si_Ge": {"stable_charges_in_HSE06": [0], "charge_transition_levels": []}}, "states": [{"method": "HSE06, with r²SCAN's change to the finer mesh in its energy", "charge": -1, "stable_for_fermi_levels_eV": [0.0, 0.75], "net_spin_μB": 0, "structure": "One B lies on a 4-fold site of Ge, with 1 Si at 2.08 Å and 3 Ge at 2.15 to 2.16 Å. One Si lies 0.31 Å from a 4-fold site of Ge, with 1 B at 2.08 Å and 3 Ge at 2.45 Å. Those two atoms are 2.08 Å apart.", "energy_eV": {"HSE06": 7800.507}, "of_which_Kumagai_Oba_correction_eV": 0.118, "nearest_atoms": ["B -0.60 -0.60 -0.61", "Si 0.60 0.60 0.61", "Ge -1.87 0.61 -1.86", "Ge 0.61 -1.87 -1.86", "Ge -1.86 -1.86 0.61", "Ge -0.60 2.11 2.11", "Ge 2.11 -0.60 2.11", "Ge 2.11 2.11 -0.60"]}], "search": {"charges_tried": [-3, -2, -1, 0, 1], "r2SCAN_relaxations_in_the_small_cell": 217, "r2SCAN_relaxations_in_the_main_cell": 5, "HSE06_relaxations": 1}, "host_crystal": {"lattice": "relaxed in r²SCAN", "primitive_cell_Å": ["0.0000 2.8377 -2.8377", "-2.8373 -2.8377 0.0000", "0.0000 2.8377 2.8377"], "atoms_Å": ["Ge -2.1280 0.7094 -2.1283", "Ge -0.7093 2.1283 2.1283"], "static_permittivity_in_r2SCAN_xx_yy_zz": [17.6, 17.6, 17.6], "supercells": {"small": {"atoms": 64, "nearest_image_Å": 11.3}, "main": {"atoms": 216, "nearest_image_Å": 17.0, "matrix": [[3, 6, 3], [3, 0, 3], [3, 0, -3]], "k_point": [0.23, -0.23, -0.25]}, "large": {"atoms": 440, "nearest_image_Å": 23.7}}}, "run_times": ["search of many r²SCAN relaxations, four at a time, in the small cell, 8 runs (64 atoms): 558 to 3,036 s each on 16 vCPUs (AMD EPYC, Intel Xeon).", "r²SCAN relaxation, in the main cell: 79 s on 32 vCPUs (AMD EPYC).", "r²SCAN relaxation, in the main cell, 8 runs: 6 to 10 s each on one H100.", "HSE06 band edges, in the primitive cell (2 atoms): 10 s on 32 vCPUs (AMD EPYC).", "r²SCAN band edges, in the primitive cell, 2 runs (2 atoms): 6 to 20 s each on 32 vCPUs (AMD EPYC).", "HSE06 relaxation, in the main cell, 2 runs: 16 to 18 s each on one H100.", "r²SCAN single point, in the main cell on 2×2×2 k-points: 239 s on 32 vCPUs (AMD EPYC).", "r²SCAN single point, in the main cell on 2×2×2 k-points, 5 runs: 10 to 11 s each on one H100.", "r²SCAN single point, in the main cell: 5 s on one H100.", "r²SCAN relaxation, in the large cell, 2 runs: 14 to 16 s each on one H100."]}